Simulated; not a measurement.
{"formula": "BaInP", "space_group": "Pnma", "property": "lattice thermal conductivity", "of": {"temperature_K": 600}, "method": {"name": "the phonons' Boltzmann equation with three-phonon, four-phonon and isotope scattering but none by electrons, and wave-like tunnelling between branches, on forces from r²SCAN+rVV10", "program": "The DFT code, phono3py 4.13 and FourPhonon 1.3, with our own scripts for the force constants", "known_error": "In our test of r²SCAN near 300 K on 7 crystals with such strongly damped phonons, it was typically a factor of 1.4 from the measured value, and mostly too low. None of those was a metal or a magnet, or held hydrogen."}, "notes": ["The crystal is taken as perfectly ordered, and any mixing of its elements on one kind of site, as in a solid solution, would usually lower the conductivity, and greatly if their masses differ widely.", "The conductivity is a mean over directions, for the perfect lattice as it is at 0 K, whether or not that survives to this temperature.", "The force constants were fitted to the forces in 118 randomly displaced supercells, without the long-range forces of Born charges, which need a gap.", "The strongest bonds set the cubic forces' share, which says little of a loosely held atom.", "The carriers' medians are weighted by the heat that each mode carries, and that of the free path needn't be the product of the other two. These medians follow whichever modes still carry the heat, so more scattering can raise them.", "Branches are counted from the lowest at each wavevector.", "The phonons' mesh has 637 wavevectors, and a listed mode's share of the heat is that of all its equivalent wavevectors together. The modes nearest Γ also stand for the longer waves that the mesh misses, so their shares, and those of the lowest frequencies, depend on the mesh.", "Tunnelling between branches is in the conductivity, and is left out of the shares of the heat and of the medians.", "The heat capacity and the diffusivity too are the vibrations' alone.", "The supercells' electrons are smeared by 0.2 eV, which weakens any anomaly that comes from the Fermi surface.", "Wavevectors q are in the reciprocal axes of the conventional cell."], "caution": "Some of these results are doubtful; see the notes after them.", "values": {"conductivity_W_per_m_K": 1.6, "conductivity_by_axis_W_per_m_K": {"a": 1.4, "b": 1.9, "c": 1.5}, "isotopically_pure_conductivity_W_per_m_K": 1.6, "conductivity_in_100_nm_grains_W_per_m_K": 1.2, "conductivity_by_axis_within_one_100_nm_grain_W_per_m_K": {"a": 1.0, "b": 1.5, "c": 1.1}, "frequency_below_which_heat_is_carried_in_100_nm_grains_cm-1": {"50%": 45, "90%": 103}, "percent_of_heat_by_the_lowest_three_branches_in_100_nm_grains": 68, "lattice_thermal_diffusivity_mm2_per_s": 1.2, "isochoric_heat_capacity_MJ_per_m3_K": 1.37, "heat_carriers": {"median_free_path_nm": 25, "median_speed_km_per_s": 2.1, "median_lifetime_ps": 11, "percent_of_heat_capacity_that_carries_half_the_heat": 0.94}, "frequency_below_which_heat_is_carried_cm-1": {"50%": 37, "90%": 94}, "percent_of_heat_by_frequency_cm-1": {"0 to 20": 16, "20 to 40": 38, "40 to 60": 26, "60 to 80": 7, "80 to 100": 4, "100 to 120": 6, "over 120": 3}, "percent_of_heat_by_branch": {"1": 26, "2": 21, "3": 28, "4": 4, "5": 3, "6": 1, "7 to 36": 16}, "modes_that_carry_the_most_heat": [{"branch": 3, "at": "q = (0, 1/13, 0)", "equivalent_wavevectors": 2, "frequency_cm-1": 20, "speed_km_per_s": 3.9, "lifetime_ps": 51, "percent_of_heat": 3.1}, {"branch": 3, "at": "q = (1/7, 0, 0)", "equivalent_wavevectors": 2, "frequency_cm-1": 23, "speed_km_per_s": 3.6, "lifetime_ps": 44, "percent_of_heat": 3.0}, {"branch": 3, "at": "q = (0, 0, 1/7)", "equivalent_wavevectors": 2, "frequency_cm-1": 20, "speed_km_per_s": 3.8, "lifetime_ps": 50, "percent_of_heat": 2.9}, {"branch": 1, "at": "q = (1/7, 1/13, 0)", "equivalent_wavevectors": 4, "frequency_cm-1": 17, "speed_km_per_s": 2.1, "lifetime_ps": 67, "percent_of_heat": 2.4}, {"branch": 3, "at": "q = (1/7, 0, 1/7)", "equivalent_wavevectors": 4, "frequency_cm-1": 30, "speed_km_per_s": 3.7, "lifetime_ps": 22, "percent_of_heat": 2.3}, {"branch": 3, "at": "q = (0, 1/13, 1/7)", "equivalent_wavevectors": 4, "frequency_cm-1": 29, "speed_km_per_s": 3.9, "lifetime_ps": 20, "percent_of_heat": 2.3}, {"branch": 3, "at": "q = (1/7, 1/13, 1/7)", "equivalent_wavevectors": 8, "frequency_cm-1": 37, "speed_km_per_s": 3.6, "lifetime_ps": 11, "percent_of_heat": 2.1}, {"branch": 1, "at": "q = (0, 1/13, 1/7)", "equivalent_wavevectors": 4, "frequency_cm-1": 15, "speed_km_per_s": 2.0, "lifetime_ps": 58, "percent_of_heat": 1.7}], "heat_capacity_weighted_anharmonic_linewidth_percent_of_frequency": 5.6, "cubic_forces_at_classical_thermal_displacements_percent_of_harmonic": 30, "four_phonon_percent_of_heat_carrying_phonons_scattering": 10, "tunnelling_percent_of_conductivity": 7}, "structure": {"cell": {"a": 7.649, "b": 5.006, "c": 9.375}, "sites": [["Ba", "4c", 0.1314, 0.25, 0.1604], ["In", "4c", 0.4916, 0.25, 0.9206], ["P", "4c", 0.1582, 0.25, 0.821]], "relaxed_in": "r²SCAN+rVV10", "starting_structure": "a calculated one from the Alexandria database"}, "ground_state": {"method": "r²SCAN+rVV10", "program": "dft", "energy_above_hull_meV_per_atom": 0, "magnetic_order": "none"}, "notes_on_the_results": {"notes": ["In r²SCAN+rVV10 the crystal has no gap, or one of under 0.1 eV. Heat that electrons carry, which is most of a good metal's, is left out, and so is their scattering of phonons. In our test, InAs, InSb and black phosphorus, whose calculated gaps are under 0.1 eV, came within 13% of their measured conductivities. Cu, TiC and θ-TaN came within 15% of the lattice's part in published calculations that have that scattering, but W was 4 times as high. Al was about 2 to 3.5 times as high as published even without it. TiN, HfN, TaC and NbC, which were checked for their high values, were 4 to 9 times as high as published lattice parts.", "The conductivity would be 11% higher without four-phonon scattering, and 1% lower in the relaxation-time approximation.", "Our own correction for the longest sound waves, which phono3py's mesh samples poorly, gives 12% of the conductivity.", "The grains' walls are taken to scatter every phonon. The conductivity in grains includes 0.12 W/(m K) of tunnelling, which was calculated again with the walls' scattering added to the modes' widths. The values by axis within one grain include tunnelling.", "Tunnelling isn't calculated again for the mean values without four-phonon scattering and with one isotope of each element, but is held at 0.12 W/(m K).", "By the fitted force constants, the lowest optical mode at Γ is 53 cm⁻¹, moving the atoms mostly along b, with 85% of its kinetic energy on In and 15% on Ba; and the lowest mode of the waves that double the cell, at q = (0, 0, 1/2), is 36 cm⁻¹, moving the atoms mostly along b, with 47% of its kinetic energy on Ba, 42% on In and 10% on P. Under 40 cm⁻¹ the fit can be off by tens of cm⁻¹, and can hide a weak instability. A mode can be low because its atoms are heavy, so these shares needn't show which atom is held most loosely.", "At 600 K its phonons are strongly damped. Heat then also shifts their frequencies, which is left out, and can change the value by a third or more.", "A separate calculation of its harmonic spectrum, by frozen waves, found no imaginary mode at its own wavevectors."]}, "run_times": {"this_property": ["Drawing of randomly displaced supercells: 1 s on 4 vCPUs (Intel Xeon).", "r²SCAN+rVV10 single point, 122 runs: from 13 s (36 atoms, 18 k-points) to 77 s (60 atoms, 40 k-points) on 16 vCPUs (AMD EPYC), summing to 58 min.", "phono3py and FourPhonon, phonon Boltzmann transport with three-phonon scattering and randomly sampled four-phonon processes, after a fit of force constants to given forces (12 atoms, 637 three-phonon q-points): 3.4 min on 16 vCPUs (AMD EPYC).", "Together these used 16 vCPU-hours."]}}